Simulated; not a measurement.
{"formula": "HgCd2Se3", "space_group": "Cc", "property": "Pockels effect", "method": {"name": "r²SCAN perturbation theory for χ⁽²⁾, the Raman tensors and the Born charges, and r²SCAN+rVV10 finite displacements for the vibrations at Γ, in a clamped cell at 0 K and at low optical frequency", "program": "The DFT code, with our own scripts for combining those by Veithen, Gonze and Ghosez's formula", "known_error": "The error of these figures isn't known, since our tests against measurement counted no such run."}, "notes": ["The values leave out spin–orbit coupling.", "The remaining notes are on the crystal's structure and ground state.", "With spin–orbit coupling a gap in r²SCAN+rVV10 is usually too narrow, so it needn't be nearer the real one than the gap without."], "caution": "Some of these results are doubtful; see the notes after them.", "values": {"largest_r_pm_per_V": null, "largest_n3r_pm_per_V": null, "largest_n3r_over_the_permittivity_along_the_field_pm_per_V": null}, "structure": {"cell": {"a": 7.488, "b": 12.97, "c": 7.495, "beta": 109.52}, "sites": [["Hg", "4a", 0, 0.0839, 0], ["Cd", "4a", 0.0005, 0.25, 0.5007], ["Cd", "4a", 0.4986, 0.083, 0.5007], ["Se", "4a", 0.3732, 0.4159, 0.1234], ["Se", "4a", 0.3744, 0.2486, 0.627], ["Se", "4a", 0.3773, 0.0836, 0.127]], "relaxed_in": "r²SCAN+rVV10", "starting_structure": "a calculated one from the Alexandria database"}, "ground_state": {"method": "r²SCAN+rVV10", "program": "dft", "energy_above_hull_meV_per_atom": 12, "magnetic_order": "none"}, "notes_on_the_results": {"notes": ["This run failed a check, so its figures are only in these notes, as calculated, and aren't given as values. In r²SCAN+rVV10 the least direct gap is only 0.43 eV, under our limit of 0.7 eV, below which a response of third order depends strongly on the gap, and may not be converged.", "The electrons' response keeps r²SCAN's own gap, which is about 0.5 eV on its k-mesh, though a mesh can miss the band edges. The cell is clamped, as above its acoustic resonances, so the part that a piezoelectric strain adds is left out.", "r in pm/V, with its electrons' and its ions' parts in brackets, and x along a, y along b and z normal to both: r₃₃ = +10.1 (+6.81, +3.24), r₂₁ = +7.27 (+4.94, +2.33), r₆₂ = +6.68 (+4.94, +1.74), r₁₁ = −6.43 (−4.95, −1.48), r₂₃ = −5.67 (−3.63, −2.04), r₅₁ = −4.98 (−3.53, −1.45), and the other independent entries are smaller.", "The largest coefficient for any polarisation of the light and direction of the field is 10.1 pm/V, for light polarised at θ = 4° from z and φ = 0° from x, and a field at θ = 8° from z and φ = 180° from x. The clamped permittivity along that field is 14.4.", "Of that coefficient, taken as positive, the electrons give +6.77 pm/V and the ions +3.34. The ions' largest parts come from the vibrations at 29 cm⁻¹ (+1.87 pm/V, with its kinetic energy 43% on Hg, 35% on Cd and 22% on Se), 148 cm⁻¹ (+0.55 pm/V, with 71% on Se, 17% on Cd and 12% on Hg) and 22 cm⁻¹ (+0.53 pm/V, with 60% on Hg, 22% on Se and 19% on Cd).", "The electrons' refractive index n at low frequency is 2.878 for light polarised along b; 2.879 along a; 2.896 at θ = 1° from z and φ = 180° from x (x lies along a, and z is normal to a and b). A field E changes the refractive index n by −n³rE/2.", "The product n³r reaches 245 pm/V, for about the same light and field as r.", "The ratio of n³r to the clamped permittivity along the field reaches 17.1 pm/V, for light polarised at θ = 70° from z and φ = 119° from x, and a field at θ = 71° from z and φ = 122° from x. There n is 2.880, the clamped permittivity is 13.8, and r is 9.90 pm/V, of which the electrons give +7.06 pm/V and the ions +2.85. The ions' largest parts come from the vibrations at 44 cm⁻¹ (+0.60 pm/V, with its kinetic energy 47% on Cd, 32% on Hg and 20% on Se) and 152 cm⁻¹ (+0.57 pm/V, with 69% on Se and 23% on Cd).", "The remaining notes are on the crystal's structure and ground state.", "In r²SCAN+rVV10, a gap as narrow as this crystal's is often half the real one, or less."]}, "run_times": {"this_property": ["r²SCAN DFPT Raman tensors and χ⁽²⁾ with their ground state (12 atoms, 3×3×3 k-mesh, 6×6×6 k-mesh for the density and further k-points of its own for the field's response): 53 min on 16 vCPUs (AMD EPYC).", "r²SCAN+rVV10 finite-difference Γ-point phonons with their ground state (12 atoms, 5×5×5 k-mesh): 9.3 min on 16 vCPUs (AMD EPYC).", "r²SCAN DFPT permittivity and Born charges with their ground state (12 atoms, 5×5×5 k-mesh, further k-points of its own for the field's response): 3.6 min on 16 vCPUs (AMD EPYC).", "Together these used 17 vCPU-hours."]}}